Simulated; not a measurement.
{"series": "Ions by the loss of OH from MoCpₙ(OH)2, in the gas", "what_changes": "the number of Cp ligands, n", "about": "These values are gathered from the members' own records, and the series may have further members that aren't given here. A pair of members is compared in the methods that have both. The methods disagree on it if two put it in opposite orders, each by more than any stated margin, and it's otherwise too close to tell if one is within that margin. Signs are counted likewise. A percentage is null where the mean size is within the margin. Agreement between methods doesn't show that they're right.", "quantities": [{"quantity": "the threshold at 0 K of dissociative attachment, with the electron on what is lost, in eV", "methods_and_checks": ["A threshold is the least energy that an electron has to bring for the parts at rest, with no barrier or resonance calculated, and a negative one means that the step gives out energy. Single points in PySCF, in a triple-zeta basis with diffuse functions (quadruple zeta for CCSD(T)), on ωB97X-D3(BJ) structures, with a shared spin–orbit shift and, unless the value is vertical, zero-point energy. A member may never have been made. Each ion has the lowest form that any start reached. Other isomers weren't searched for, and may lie lower. Thresholds of attachment aren't checked against measurements."], "members": [{"member": "e⁻ + Mo(OH)2 → Mo(OH) + OH⁻", "ωB97M-V": 2.56, "PBE0-D3(BJ)": 2.58, "r²SCAN-D4": 2.58, "B2GP-PLYP-D3(BJ)": 2.6, "CCSD(T)": 2.55}, {"member": "e⁻ + MoCp(OH)2 → MoCp(OH) + OH⁻", "note": "The methods disagree on the spin of MoCp(OH)2: the quartet is lower in PBE0-D3(BJ) and r²SCAN-D4, by up to 0.10 eV. The relaxed MoCp(OH)2 is taken as the doublet in every method.", "ωB97M-V": 2.06, "PBE0-D3(BJ)": 1.99, "r²SCAN-D4": 2.11, "B2GP-PLYP-D3(BJ)": 1.9, "CCSD(T)": 1.97}, {"member": "e⁻ + MoCp2(OH)2 → MoCp2(OH) + OH⁻", "ωB97M-V": 1.16, "PBE0-D3(BJ)": 1.3, "r²SCAN-D4": 1.43, "B2GP-PLYP-D3(BJ)": 1.33}], "agreement": {"margin": 0.05, "all methods": {"on_each_member's_sign": {"agree": 3, "disagree": 0}, "on_each_pair's_order": {"agree": 3, "disagree": 0}}, "PBE0-D3(BJ) against ωB97M-V": {"on_each_member's_sign": {"agree": 3, "disagree": 0}, "on_each_pair's_order": {"agree": 3, "disagree": 0}, "mean_difference": 0.03, "mean_absolute_difference_as_percent_of_the_mean_size": 4.0, "mean_absolute_difference_in_changes_between_members_as_percent_of_their_mean_size": 15.0}, "r²SCAN-D4 against ωB97M-V": {"on_each_member's_sign": {"agree": 3, "disagree": 0}, "on_each_pair's_order": {"agree": 3, "disagree": 0}, "mean_difference": 0.113, "mean_absolute_difference_as_percent_of_the_mean_size": 5.9, "mean_absolute_difference_in_changes_between_members_as_percent_of_their_mean_size": 17.9}, "B2GP-PLYP-D3(BJ) against ωB97M-V": {"on_each_member's_sign": {"agree": 3, "disagree": 0}, "on_each_pair's_order": {"agree": 3, "disagree": 0}, "mean_difference": 0.0167, "mean_absolute_difference_as_percent_of_the_mean_size": 6.4, "mean_absolute_difference_in_changes_between_members_as_percent_of_their_mean_size": 23.6}, "CCSD(T) against ωB97M-V": {"on_each_member's_sign": {"agree": 2, "disagree": 0}, "on_each_pair's_order": {"agree": 1, "disagree": 0}, "mean_difference": -0.05, "mean_absolute_difference_as_percent_of_the_mean_size": 2.2, "mean_absolute_difference_in_changes_between_members_as_percent_of_their_mean_size": 16.0}}}, {"quantity": "the threshold at 0 K of dissociative ionisation, in eV", "methods_and_checks": ["A threshold is the least energy that an electron has to bring for the parts at rest, with no barrier or resonance calculated, and a negative one means that the step gives out energy. Single points in PySCF, in a triple-zeta basis with diffuse functions (quadruple zeta for CCSD(T)), on ωB97X-D3(BJ) structures, with a shared spin–orbit shift and, unless the value is vertical, zero-point energy. A member may never have been made. Each ion has the lowest form that any start reached. Other isomers weren't searched for, and may lie lower. The check that follows covers only the members that are marked as within it. On 16 measured thresholds of dissociative ionisation (of halomethanes, three hydrides and three carbonyls), ωB97M-V is off by a mean of 0.25 eV (2.1%), which passes the limit of 3% that was set beforehand, as do its trends."], "members": [{"member": "e⁻ + Mo(OH)2 → Mo(OH)⁺ + OH + 2 e⁻", "ωB97M-V": 11.66, "PBE0-D3(BJ)": 11.73, "r²SCAN-D4": 11.95, "B2GP-PLYP-D3(BJ)": 11.79, "CCSD(T)": 11.91}, {"member": "e⁻ + MoCp(OH)2 → MoCp(OH)⁺ + OH + 2 e⁻", "note": "The methods disagree on the spin of MoCp(OH)2: the quartet is lower in PBE0-D3(BJ) and r²SCAN-D4, by up to 0.10 eV. The relaxed MoCp(OH)2 is taken as the doublet in every method.", "ωB97M-V": 9.95, "PBE0-D3(BJ)": 9.64, "r²SCAN-D4": 9.78, "B2GP-PLYP-D3(BJ)": 9.79, "CCSD(T)": 9.92}, {"member": "e⁻ + MoCp2(OH)2 → MoCp2(OH)⁺ + OH + 2 e⁻", "ωB97M-V": 8.49, "PBE0-D3(BJ)": 8.48, "r²SCAN-D4": 8.65, "B2GP-PLYP-D3(BJ)": 8.52}], "agreement": {"margin": 0.05, "all methods": {"on_each_member's_sign": {"agree": 3, "disagree": 0}, "on_each_pair's_order": {"agree": 3, "disagree": 0}}, "PBE0-D3(BJ) against ωB97M-V": {"on_each_member's_sign": {"agree": 3, "disagree": 0}, "on_each_pair's_order": {"agree": 3, "disagree": 0}, "mean_difference": -0.0833, "mean_absolute_difference_as_percent_of_the_mean_size": 1.3, "mean_absolute_difference_in_changes_between_members_as_percent_of_their_mean_size": 12.0}, "r²SCAN-D4 against ωB97M-V": {"on_each_member's_sign": {"agree": 3, "disagree": 0}, "on_each_pair's_order": {"agree": 3, "disagree": 0}, "mean_difference": 0.0933, "mean_absolute_difference_as_percent_of_the_mean_size": 2.1, "mean_absolute_difference_in_changes_between_members_as_percent_of_their_mean_size": 14.5}, "B2GP-PLYP-D3(BJ) against ωB97M-V": {"on_each_member's_sign": {"agree": 3, "disagree": 0}, "on_each_pair's_order": {"agree": 3, "disagree": 0}, "mean_difference": 0.0, "mean_absolute_difference_as_percent_of_the_mean_size": 1.1, "mean_absolute_difference_in_changes_between_members_as_percent_of_their_mean_size": 9.1}, "CCSD(T) against ωB97M-V": {"on_each_member's_sign": {"agree": 2, "disagree": 0}, "on_each_pair's_order": {"agree": 1, "disagree": 0}, "mean_difference": 0.11, "mean_absolute_difference_as_percent_of_the_mean_size": 1.3, "mean_absolute_difference_in_changes_between_members_as_percent_of_their_mean_size": 16.4}}}, {"quantity": "the threshold at 0 K of dissociative attachment, with the electron on what remains, in eV", "methods_and_checks": ["A threshold is the least energy that an electron has to bring for the parts at rest, with no barrier or resonance calculated, and a negative one means that the step gives out energy. Single points in PySCF, in a triple-zeta basis with diffuse functions (quadruple zeta for CCSD(T)), on ωB97X-D3(BJ) structures, with a shared spin–orbit shift and, unless the value is vertical, zero-point energy. A member may never have been made. Each ion has the lowest form that any start reached. Other isomers weren't searched for, and may lie lower. Thresholds of attachment aren't checked against measurements."], "members": [{"member": "e⁻ + Mo(OH)2 → Mo(OH)⁻ + OH", "ωB97M-V": 3.53, "PBE0-D3(BJ)": 3.65, "r²SCAN-D4": 3.7, "B2GP-PLYP-D3(BJ)": 3.69, "CCSD(T)": 3.53}, {"member": "e⁻ + MoCp(OH)2 → MoCp(OH)⁻ + OH", "note": "The methods disagree on the spin of MoCp(OH)2: the quartet is lower in PBE0-D3(BJ) and r²SCAN-D4, by up to 0.10 eV. The relaxed MoCp(OH)2 is taken as the doublet in every method. In the reference determinant of B2GP-PLYP-D3(BJ), MoCp(OH)⁻ is a mixture of spins (⟨S²⟩ is 1.63, against 0.75 for a pure doublet), which makes B2GP-PLYP-D3(BJ) less sure. Its own record has more doubts.", "ωB97M-V": 3.45, "PBE0-D3(BJ)": 3.38, "r²SCAN-D4": 3.47, "B2GP-PLYP-D3(BJ)": 3.72, "CCSD(T)": 3.26}, {"member": "e⁻ + MoCp2(OH)2 → MoCp2(OH)⁻ + OH", "ωB97M-V": 2.2, "PBE0-D3(BJ)": 2.18, "r²SCAN-D4": 2.34, "B2GP-PLYP-D3(BJ)": 2.2}], "agreement": {"margin": 0.05, "all methods": {"on_each_member's_sign": {"agree": 3, "disagree": 0}, "on_each_pair's_order": {"agree": 2, "disagree": 0, "too_close_to_tell": 1}}, "PBE0-D3(BJ) against ωB97M-V": {"on_each_member's_sign": {"agree": 3, "disagree": 0}, "on_each_pair's_order": {"agree": 3, "disagree": 0}, "mean_difference": 0.01, "mean_absolute_difference_as_percent_of_the_mean_size": 2.3, "mean_absolute_difference_in_changes_between_members_as_percent_of_their_mean_size": 14.3}, "r²SCAN-D4 against ωB97M-V": {"on_each_member's_sign": {"agree": 3, "disagree": 0}, "on_each_pair's_order": {"agree": 3, "disagree": 0}, "mean_difference": 0.11, "mean_absolute_difference_as_percent_of_the_mean_size": 3.6, "mean_absolute_difference_in_changes_between_members_as_percent_of_their_mean_size": 11.3}, "B2GP-PLYP-D3(BJ) against ωB97M-V": {"on_each_member's_sign": {"agree": 3, "disagree": 0}, "on_each_pair's_order": {"agree": 2, "disagree": 0, "too_close_to_tell": 1}, "mean_difference": 0.143, "mean_absolute_difference_as_percent_of_the_mean_size": 4.7, "mean_absolute_difference_in_changes_between_members_as_percent_of_their_mean_size": 20.3}, "CCSD(T) against ωB97M-V": {"on_each_member's_sign": {"agree": 2, "disagree": 0}, "on_each_pair's_order": {"agree": 1, "disagree": 0}, "mean_difference": -0.095, "mean_absolute_difference_as_percent_of_the_mean_size": 2.7, "mean_absolute_difference_in_changes_between_members_as_percent_of_their_mean_size": 237.5}}}]}